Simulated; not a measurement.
{"formula": "Sr2Ru2Si2C", "space_group": "C2/m", "property": "electric field gradients and quadrupole couplings", "method": {"name": "r²SCAN", "program": "dft", "known_error": "In our tests on 74 crystals, 83 quadrupole couplings of various elements lay typically 10% from the measured ones, and within 25% four times in five, though small ones can be far off."}, "notes": ["The gradients are for atoms at rest. Vzz is the tensor's principal value of largest size. A coupling is the size of eQVzz/h, for the isotope's tabulated quadrupole moment Q (Stone, IAEA, INDC(NDS)-0833, 2021)."], "caution": "Some of these results are doubtful; see the notes after them.", "values": {"sites": {"Sr": {"Vzz_1e21_V_per_m2": -1.61, "asymmetry": 0.13, "isotope": "87Sr", "quadrupole_coupling_size_MHz": 11.8, "highest_NQR_line_MHz": 1.97}, "Ru": {"Vzz_1e21_V_per_m2": -1.75, "asymmetry": 0.9, "Vzz_axis": "at 55° to its shortest bond (to C)", "isotope": "101Ru", "quadrupole_coupling_size_MHz": 19.5, "highest_NQR_line_MHz": 5.24}, "Si": {"Vzz_1e21_V_per_m2": 3.75, "asymmetry": 0.79}, "C": {"Vzz_1e21_V_per_m2": -3.56, "asymmetry": 0.31}}}, "structure": {"cell": {"a": 11.359, "b": 4.159, "c": 7.406, "beta": 127.16}, "sites": [["Sr", "4i", 0.4383, 0, 0.6906], ["Ru", "4i", 0.191, 0, 0.0813], ["Si", "4i", 0.1895, 0, 0.7581], ["C", "2a", 0, 0, 0]], "relaxed_in": "r²SCAN", "starting_structure": "a calculated one from the Alexandria database"}, "ground_state": {"method": "r²SCAN", "program": "dft", "energy_above_hull_meV_per_atom": 35, "magnetic_order": "none"}, "notes_on_the_results": {"notes": ["At Ru, a coarser mesh of k-points changes the gradient by 5%.", "By Löwdin's projections, Ru's d orbitals hold 7.34 electrons, and dxy + dx²−y² − (dxz + dyz)/2 − dz² is +0.01, with z along the axis of Vzz. These counts move charge from anions to cations, so they compare only between sites with like neighbours, and to about 0.03 electron. A positive imbalance makes Vzz more positive, but uneven p orbitals, which aren't counted, often outweigh it.", "At Sr, Si and C, a coarser mesh of k-points may change the gradient by up to a quarter, or by 0.04 × 10²¹ V/m² where it is small.", "Where the asymmetry is near 1, Vzz's sign and axis say little."]}, "run_times": {"this_property": ["r²SCAN single point with electric field gradients, 2 runs (7 atoms): 16 s (1,350 k-points) and 22 s (3,267 k-points) on 16 vCPUs (AMD EPYC).", "r²SCAN single point (7 atoms, 672 k-points): 9 s on 16 vCPUs (AMD EPYC).", "Together these used 13 vCPU-minutes."]}}